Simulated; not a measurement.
{"formula": "Tl5PS4Cl2", "space_group": "Amm2", "property": "relaxed structure and formation energy", "method": {"name": "r²SCAN+rVV10", "program": "our DFT code"}, "notes": ["The values with spin–orbit coupling rest on a further run, with no atom moved. All the others leave it out. In our tests on six compounds, our DFT code and VASP differed by 0.01 eV per atom on average in the coupling's effect on the formation energy.", "The hull is built from a list of measured and predicted phases of these elements, in the same method. Most of those were relaxed by a learned potential and then loosely by DFT, which in a few left the potential's cell as it was.", "Without spin–orbit coupling, which lowers free atoms of Tl, Pb, Bi and Po, the cohesive energy is too high.", "A label such as Tl1 counts that element's sites, in the structure's order.", "Our list of phases has no other structure of this formula, so none was compared.", "Without spin–orbit coupling, the gap in r²SCAN+rVV10 of a halide of Tl or Pb is typically about 10% too narrow.", "With spin–orbit coupling a gap in r²SCAN+rVV10 is usually too narrow, so it needn't be nearer the real one than the gap without."], "caution": "Some of these results are doubtful; see the notes after them.", "structure": {"cell": {"a": 9.328, "b": 9.529, "c": 7.676}, "sites": [["Tl", "2a", 0, 0, 0], ["Tl", "8f", 0.2597, 0.1831, 0.4262], ["P", "2b", 0.5, 0, -0.0203], ["S", "4c", 0.3183, 0, 0.8293], ["S", "4e", 0.5, 0.1771, 0.1324], ["Cl", "4d", 0, 0.2947, 0.1943]], "relaxed_in": "r²SCAN+rVV10", "before_relaxation": {"source": "a calculated one from the Alexandria database", "space_group": "Amm2", "cell": {"a": 9.609, "b": 9.768, "c": 8.073}, "sites": [["Tl", "2a", 0, 0, 0], ["Tl", "8f", 0.2629, 0.192, 0.4979], ["P", "2b", 0.5, 0, 0.0593], ["S", "4c", 0.3246, 0, 0.911], ["S", "4e", 0.5, 0.1736, 0.2039], ["Cl", "4d", 0, 0.2452, 0.2463]]}}, "values": {"formation_energy_eV_per_atom": -0.702, "energy_above_hull_meV_per_atom": 44, "cohesive_energy_eV_per_atom": 3.22, "band_gap_eV": 1.57, "gap_is_direct": false, "least_direct_gap_eV": 1.67, "density_g_per_cm3": 6.09, "volume_Å3_per_atom": 28.43, "magnetic_order": "none", "formation_energy_with_spin_orbit_eV_per_atom": -0.637, "band_gap_with_spin_orbit_eV": 1.46, "least_direct_gap_with_spin_orbit_eV": 1.57, "dimensions_of_bonding": 3, "is_polar": true, "nearest_neighbours_Å": {"P–S": 2.05, "Tl–Cl": 3.05, "Tl–S": 3.05}, "neighbours": {"Tl1": "4 Cl (2 at 3.05 and 2 at 3.18 Å) and 2 S at 3.25 Å", "Tl2": "4 S (3 at 3.05 to 3.18 and 1 at 3.59 Å), 2 Cl at 3.19 Å and 1 Tl at 3.49 Å", "P": "4 S at 2.05 Å", "S1": "1 P at 2.05 Å and 5 Tl (2 at 3.16, 1 at 3.25 and 2 at 3.59 Å)", "S2": "1 P at 2.05 Å and 4 Tl (2 at 3.05 and 2 at 3.18 Å)", "Cl": "6 Tl (1 at 3.05, 1 at 3.18 and 4 at 3.19 Å)"}, "shortest_distances_of_other_pairs_Å": {"Tl–P": 3.78}, "lowest_mixture_of_other_formulas": [{"formula": "Tl3PS4", "space_group": "Pnma", "share_of_atoms": 0.667, "formation_energy_eV_per_atom": -0.512, "structure_is_from": "the Materials Project"}, {"formula": "TlCl", "space_group": "Pm-3m", "share_of_atoms": 0.333, "formation_energy_eV_per_atom": -1.214, "structure_is_from": "the Materials Project"}], "energy_above_that_mixture_meV_per_atom": 44}, "notes_on_the_results": {"notes": ["DFT reaches this structure both by itself and after a learned potential has taken the relaxation's first steps. No distortion of lower symmetry was looked for, except any that an order of spins or orbitals brings, so the crystal may be unstable against one.", "The crystal's relaxation moved far from the starting structure.", "Through its 2 S and 4 Cl, Tl1 shares faces with 4 Tl, edges with 4 Tl, and corners with 8 Tl (Tl–Cl–Tl 88 to 158°) and 2 P. Through its 4 S and 2 Cl, Tl2 shares faces with 3 Tl, edges with 3 Tl and 1 P, and corners with 9 Tl (Tl–S/Cl–Tl 58 to 164°) and 2 P. Through its 4 S, P shares edges with 4 Tl, and corners with 10 Tl.", "The formation energy is relative to hcp Tl, black P (measured enthalpies usually start from red P or else from white P, which lies higher), orthorhombic S₈ and Cl₂ molecules.", "No moments survive from a start with parallel spins.", "The band gap is indirect, from the zone-boundary point k = (0, 1, 0) to the zone-boundary point k = (0.5, 1, 0). The least direct gap lies at the zone-boundary point k = (0.5, 1, 0). Here k is in the reciprocal axes of the conventional cell."], "on_the_method": {"known_error": "On compounds with a large volume per atom in our tests, it missed measured formation enthalpies by 0.06 eV per atom and volumes by 1.7% on average. Its competing phases and elements may have used any of our builds. Put on one zero, their energies agreed within 0.13 meV per atom in nine of ten, but about one magnetic run in fifty ended in another state."}}, "run_times": {"relaxation_and_ground_state": ["The learned potential PET-MAD, first guess at the structure, which DFT may not use (12 atoms): 15 s on 4 vCPUs (AMD EPYC).", "Our DFT code, r²SCAN+rVV10 single point, 3 runs (12 atoms): from 11 s (24 k-points) to 33 s (32 k-points, spin-polarised) on 4 vCPUs (Intel Xeon), summing to 71 s.", "Our DFT code, r²SCAN+rVV10 relaxation, 2 runs (12 atoms): 12 s (32 k-points, 7 steps) and 13 s (108 k-points, 2 steps) on 16 vCPUs (Intel Xeon).", "Our DFT code, r²SCAN+rVV10 relaxation (12 atoms, 18 k-points, 7 steps): 26 s on 4 vCPUs (Intel Xeon).", "Our DFT code, r²SCAN+rVV10 single point with band energies (12 atoms, 32 k-points, bands at 55 k-points): 12 s on 16 vCPUs (Intel Xeon).", "Our DFT code, r²SCAN+rVV10 single point with band energies (12 atoms, 32 k-points, bands at 15 k-points): 18 s on 4 vCPUs (Intel Xeon).", "Our DFT code, r²SCAN+rVV10+SOC single point with band energies, 2 runs (12 atoms, 24 k-points): 8 s (bands at 8 k-points) and 20 s (with a search for the band edges over many further k-points) on 16 vCPUs (Intel Xeon).", "Together these used 26 vCPU-minutes."]}}